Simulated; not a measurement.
{"material": "V(110) on NaF(001) (rock salt structure)", "family": "metal films on oxides and halides", "design": {"metal": "V(110)", "substrate": "NaF(001)"}, "interface": "V(110) on NaF(001) (rock salt structure)", "metal_structure": "bcc", "model": "A clean film on a clean face, at 0 K. It is strained to a common cell with at least six of its atoms to a layer, and never to a smaller one or a multiple of that, even where the two lattices match, so it usually meets the face at many different sites. The work of adhesion is the work to part them, or twice the metal's surface energy if that is less. The contact angle follows from it by the Young–Dupré equation.", "method": "r²SCAN+rVV10 with PAW at 450 eV, in the DFT code. The learned potential PET-MAD searched for the face's reconstruction and the film's placing, and DFT relaxed the lowest that it found, with the ceramic's lower half held and the film's outer layers rigid. There is no dipole correction. Each material's crystal and surface energy, and an insulator's band edges, were calculated once beforehand, and aren't among this design's timed runs.", "check_against_measurements": {"summary": "The work of adhesion was compared with published wetting, mostly read at second hand (Harding 1970, Ogino 1973, Li 1992, Gladkikh 2015, and others). Nearly all is of liquid drops, whose works were divided by 0.78, the median ratio of the liquids' measured tensions to the calculated surface energies. On 46 pairs, changes were 0.73 J/m² off, against 0.84 for predicting none, but changes of substrate alone were no better than predicting none, and Fe, Co and Ni on silica came out about 1 J/m² too low. So the least change is supported only for a change of metal. A single contact angle, fitted to all pairs, does better, at 0.60. Pairs that reacted in the laboratory were left out, though some are allowed here, such as Ti on MgO. The angle was not scored, and the height and the barrier are unchecked. Three pairs that were found later, on Y₂O₃ and BaTiO₃, were missed by 0.4 to 0.6 J/m², and leave those figures nearly as they are. Only 16 of the listed crystals were compared, so the rest are unchecked, as are films of Sb, Bi and compounds.", "properties": {"work of adhesion": {"bar": "missed, with an error in a change of 0.73 J/m² where at most 0.45 was allowed, and 73% of signs right where 80% were needed", "least_change_taken_as_resolved": "0.8 J/m²"}}, "failed": {"a work of adhesion's change between two substrates": "an error in a change of 0.68 J/m², against a bar of 0.45 and 0.60 for predicting no change"}}, "work_of_adhesion_J_per_m2": 0.47, "work_to_part_J_per_m2": 0.47, "work_to_part_before_sides_relax_J_per_m2": 1.26, "work_to_part_by_PET_MAD_J_per_m2": 0.42, "contact_angle_degrees": 147, "metal_surface_energy_J_per_m2": 2.92, "ceramic_surface_energy_mean_of_both_faces_J_per_m2": 0.44, "first_layer_above_highest_ceramic_atom_angstrom": 2.43, "first_layer_to_nearest_ceramic_atom": {"V–F": {"least_angstrom": 2.06, "mean_angstrom": 3.1}, "V–Na": {"least_angstrom": 3.15, "mean_angstrom": 3.24}}, "area_angstrom2": 62.7, "film_principal_strains": [0.0303, -0.0286], "angle_as_laid_between_film_shortest_in_plane_bond_and_face_shortest_repeat_degrees": 7.1, "k_mesh": [4, 3, 1], "electron_barrier_with_HSE06_edges_eV": 2.31, "ceramic_HSE06_gap_on_its_mesh_eV": 8.73, "barrier_range_over_the_middle_atoms_eV": 0.68, "barrier_definition": "The bulk's HSE06 conduction edge, lined up on the electrostatic potential at the slab's middle atoms, less the slab's r²SCAN+rVV10 Fermi level. The range is the span of those atoms' line-ups. That span is between single sites of a thin, relaxed slab, and isn't the mean's error. In 101 test designs the innermost atoms alone moved the mean by at most about 0.25 eV.", "bulk_HSE06_and_r2SCAN_edges_seconds_on_16_CPUs": 4, "structure_relaxed_by_PET_MAD": {"cell_angstrom": [[3.232, 6.464, 0.0], [-6.464, 6.464, 0.0], [0.0, 0.0, 27.267]], "elements": ["F", "F", "F", "F", "F", "F", "Na", "Na", "Na", "Na", "Na", "Na", "F", "F", "F", "F", "F", "F", "Na", "Na", "Na", "Na", "Na", "Na", "F", "F", "F", "F", "F", "F", "Na", "Na", "Na", "Na", "Na", "Na", "F", "F", "F", "F", "F", "F", "Na", "Na", "Na", "Na", "Na", "Na", "V", "V", "V", "V", "V", "V", "V", "V", "V", "V", "V", "V", "V", "V", "V", "V", "V", "V", "V", "V", "V", "V", "V", "V", "V", "V", "V", "V", "V", "V", "V", "V", "V", "V", "V", "V", "V", "V", "V", "V"], "positions_angstrom": [[-1.614, 4.845, 5.5], [-1.614, 8.077, 5.5], [-1.614, 11.308, 5.5], [-4.846, 8.077, 5.5], [1.618, 4.845, 5.5], [1.618, 8.077, 5.5], [0.001, 9.692, 5.533], [-3.231, 6.46, 5.533], [-3.231, 9.692, 5.533], [-3.231, 12.924, 5.533], [0.001, 3.228, 5.533], [0.001, 6.46, 5.533], [-3.232, 3.232, 7.819], [-3.232, 6.464, 7.819], [-3.232, 9.696, 7.819], [0.0, 0.0, 7.819], [-0.0, 3.232, 7.819], [-0.0, 6.464, 7.819], [-1.616, 4.848, 7.819], [-1.616, 8.08, 7.819], [-4.848, 4.848, 7.819], [-4.848, 8.08, 7.819], [1.616, 4.848, 7.819], [-1.616, 1.616, 7.819], [-1.676, 4.873, 10.218], [-1.641, 8.119, 10.263], [-4.826, 4.819, 10.264], [-4.79, 8.065, 10.218], [1.647, 4.816, 10.148], [-1.648, 1.658, 10.152], [-3.228, 3.236, 10.054], [-3.233, 6.469, 10.069], [-3.238, 9.701, 10.052], [-0.02, 0.019, 10.085], [-0.002, 3.237, 10.085], [0.016, 6.456, 10.085], [-3.338, 3.506, 13.065], [-3.229, 6.475, 13.036], [-3.115, 9.449, 13.069], [-0.035, -0.036, 12.285], [-0.001, 3.241, 12.276], [0.034, 6.518, 12.286], [-1.487, 4.868, 12.528], [-1.514, 8.009, 12.536], [-4.956, 4.933, 12.537], [-4.979, 8.076, 12.529], [1.554, 4.894, 12.468], [-1.557, 1.585, 12.472], [0.005, 12.944, 15.076], [-0.201, 10.239, 15.089], [-0.726, 7.839, 15.611], [2.238, 11.696, 15.602], [-2.225, 14.18, 15.603], [-2.49, 11.573, 15.611], [-3.015, 9.179, 15.091], [1.989, 9.081, 15.569], [-4.84, 12.935, 15.555], [-1.977, 16.793, 15.568], [1.259, 13.6, 17.47], [0.953, 10.999, 17.462], [0.645, 8.434, 17.501], [0.316, 5.859, 17.524], [-0.94, 14.887, 17.465], [-1.247, 12.287, 17.473], [-1.608, 9.709, 17.453], [-3.224, 16.175, 17.54], [-3.533, 13.561, 17.524], [-3.863, 10.986, 17.503], [0.007, 12.945, 19.663], [-0.316, 10.36, 19.663], [-0.64, 7.774, 19.663], [2.269, 11.653, 19.663], [-2.256, 14.238, 19.663], [-2.579, 11.653, 19.663], [-2.902, 9.067, 19.663], [1.946, 9.067, 19.663], [-4.841, 12.945, 19.663], [-1.932, 16.824, 19.663], [1.3, 13.592, 21.767], [0.976, 11.006, 21.767], [0.653, 8.421, 21.767], [0.33, 5.835, 21.767], [-0.963, 14.885, 21.767], [-1.286, 12.299, 21.767], [-1.609, 9.714, 21.767], [-3.225, 16.177, 21.767], [-3.548, 13.592, 21.767], [-3.872, 11.006, 21.767]]}, "structure_relaxed_by_DFT": {"cell_angstrom": [[3.232, 6.464, 0.0], [-6.464, 6.464, 0.0], [0.0, 0.0, 27.267]], "elements": ["F", "F", "F", "F", "F", "F", "Na", "Na", "Na", "Na", "Na", "Na", "F", "F", "F", "F", "F", "F", "Na", "Na", "Na", "Na", "Na", "Na", "F", "F", "F", "F", "F", "F", "Na", "Na", "Na", "Na", "Na", "Na", "F", "F", "F", "F", "F", "F", "Na", "Na", "Na", "Na", "Na", "Na", "V", "V", "V", "V", "V", "V", "V", "V", "V", "V", "V", "V", "V", "V", "V", "V", "V", "V", "V", "V", "V", "V", "V", "V", "V", "V", "V", "V", "V", "V", "V", "V", "V", "V", "V", "V", "V", "V", "V", "V"], "positions_angstrom": [[-1.614, 4.845, 5.5], [-1.614, 8.077, 5.5], [-1.614, 11.308, 5.5], [-4.846, 8.077, 5.5], [1.618, 4.845, 5.5], [1.618, 8.077, 5.5], [0.001, 9.692, 5.533], [-3.231, 6.46, 5.533], [-3.231, 9.692, 5.533], [-3.231, 12.924, 5.533], [0.001, 3.228, 5.533], [0.001, 6.46, 5.533], [-3.232, 3.232, 7.819], [-3.232, 6.464, 7.819], [-3.232, 9.696, 7.819], [0.0, 0.0, 7.819], [0.0, 3.232, 7.819], [0.0, 6.464, 7.819], [-1.616, 4.848, 7.819], [-1.616, 8.08, 7.819], [-4.848, 4.848, 7.819], [-4.848, 8.08, 7.819], [1.616, 4.848, 7.819], [-1.616, 1.616, 7.819], [-1.676, 4.868, 10.162], [-1.64, 8.118, 10.224], [-4.822, 4.814, 10.224], [-4.786, 8.064, 10.162], [1.65, 4.814, 10.091], [-1.648, 1.655, 10.091], [-3.223, 3.233, 10.094], [-3.231, 6.466, 10.117], [-3.239, 9.699, 10.094], [-0.017, 0.019, 10.062], [0.001, 3.234, 10.057], [0.019, 6.449, 10.061], [-3.327, 3.5, 13.033], [-3.229, 6.472, 13.013], [-3.13, 9.444, 13.033], [-0.03, -0.045, 12.211], [0.001, 3.236, 12.2], [0.033, 6.518, 12.21], [-1.469, 4.859, 12.55], [-1.479, 8.016, 12.564], [-4.981, 4.923, 12.564], [-4.991, 8.079, 12.552], [1.542, 4.896, 12.487], [-1.539, 1.577, 12.486], [0.005, 12.939, 15.071], [-0.213, 10.226, 15.097], [-0.708, 7.832, 15.649], [2.224, 11.662, 15.647], [-2.214, 14.217, 15.649], [-2.514, 11.582, 15.65], [-3.009, 9.186, 15.096], [1.997, 9.033, 15.593], [-4.843, 12.939, 15.545], [-1.988, 16.846, 15.595], [1.249, 13.596, 17.477], [0.937, 10.99, 17.505], [0.631, 8.432, 17.543], [0.308, 5.851, 17.53], [-0.928, 14.891, 17.506], [-1.24, 12.284, 17.478], [-1.611, 9.708, 17.447], [-3.228, 16.172, 17.545], [-3.531, 13.566, 17.53], [-3.854, 10.985, 17.544], [0.004, 12.941, 19.598], [-0.319, 10.355, 19.598], [-0.642, 7.77, 19.598], [2.267, 11.648, 19.598], [-2.258, 14.234, 19.598], [-2.581, 11.648, 19.598], [-2.904, 9.062, 19.598], [1.944, 9.062, 19.598], [-4.843, 12.941, 19.598], [-1.935, 16.819, 19.598], [1.297, 13.587, 21.702], [0.974, 11.002, 21.702], [0.651, 8.416, 21.702], [0.328, 5.83, 21.702], [-0.965, 14.88, 21.702], [-1.288, 12.294, 21.702], [-1.612, 9.709, 21.702], [-3.228, 16.173, 21.702], [-3.551, 13.587, 21.702], [-3.874, 11.002, 21.702]]}, "notes_on_the_results": {"warnings": ["The ceramic's highest atom, from which the height is taken, is one F that stands 0.61 Å higher than the top of the bare face. It needn't have risen alone."]}, "run_times": ["search of a film's placings with PET-MAD (88 atoms): 46 s on 16 vCPUs (AMD EPYC).", "r²SCAN+rVV10 relaxation of a slab, 5 runs (40 to 88 atoms): 19 to 225 s each on 16 vCPUs (AMD EPYC).", "r²SCAN+rVV10 levels of a slab (88 atoms): 51 s on 16 vCPUs (Intel Xeon)."]}